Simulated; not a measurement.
{"formula": "Y2Ni12Si7", "space_group": "P-6", "property": "optical response and colour of a metal", "method": {"name": "r²SCAN", "program": "dft", "known_error": "In our tests on 21 metals, its reflectance near 633 nm missed the measured one by 4 percentage points in the median, but by 19 to 28 in copper, TiN and AuAl₂, and in an earlier test by 38 in VN."}, "notes": ["The spectrum is that of independent particles, without local fields or spin–orbit coupling. The free electrons' damping isn't calculated, but taken as 0.1 eV. The transitions between bands are smeared by 0.1 eV, and their lifetimes, which would smooth peaks and dips, are left out.", "A reflectance is a flat surface's at normal incidence, and the colour is that of its mirror reflection in daylight. They and ε are means over polarisations. The film is free-standing and has that mean ε, and the sunlight is AM1.5G. The sphere is far smaller than the wavelength, and a value for a range is a mean over photon energy.", "The lowest plasmon is taken as the first energy at which ε₁ rises through zero with an ε₂ under 2, or under 5 if that zero is sharp. The strongest peak of energy loss can lie far higher. Over 8 eV ε₁ often grazes zero, so the plasmon can be many eV wide, and another zero could have counted. Its energy hasn't been tested against measurement."], "values": {"unscreened_plasma_energy_of_free_electrons_eV": 2.25, "least_unscreened_plasma_energy_over_polarisations_eV": 1.69, "polarisation_of_plasmon_and_onset": "along c", "lowest_plasmon_eV": 18.35, "interband_onset_eV": null, "reflectance_percent": {"450 nm": 45, "550 nm": 48, "633 nm": 53, "650 nm": 54}, "permittivity_at_633_nm": {"ε1": -2.6, "ε2": 15}, "interband_ε2": {"0.5 eV": 94, "0.75 eV": 65, "1 eV": 45, "1.25 eV": 27, "1.5 eV": 22, "2 eV": 15, "3 eV": 10, "5 eV": 8.6}, "plasmonic_quality_−ε1/ε2_at_633_nm": 0.17, "colour_CIELAB": {"L*": 75, "a*": 2, "b*": 3, "C*": 4}, "sunlight_absorbed_by_an_opaque_piece_percent": 42, "daylight_through_a_10_nm_film_percent": 31, "width_of_hyperbolic_range_eV": 0.0, "absorption_of_a_small_sphere_in_water_um2_per_um3": {"400 to 700 nm": 20, "700 to 1350 nm": 5.8}, "mean_interband_ε2_from_800_to_2500_nm": 46}, "structure": {"cell": {"a": 9.129, "c": 3.664}, "sites": [["Y", "1a", 0, 0, 0], ["Y", "1d", "1/3", "2/3", 0.5], ["Ni", "3j", 0.1105, 0.3886, 0], ["Ni", "3j", 0.3888, 0.2031, 0], ["Ni", "3k", 0.0396, 0.7583, 0.5], ["Ni", "3k", 0.5537, 0.1273, 0.5], ["Si", "1e", "2/3", "1/3", 0], ["Si", "3j", 0.0604, 0.6114, 0], ["Si", "3k", 0.2656, 0.0341, 0.5]], "relaxed_in": "r²SCAN", "starting_structure": "a calculated one from the Alexandria database"}, "ground_state": {"method": "r²SCAN", "program": "dft", "energy_above_hull_meV_per_atom": 13, "magnetic_order": "none"}, "notes_on_the_results": {"notes": ["The free electrons' plasma energy is 2.25 eV (1.7 across c and 3.1 along c). The plasmon is given for light polarised along c, where the crystal conducts best. That polarisation's ε₁ first rises through zero at 1.98 eV, but with an ε₂ of 14 that is too damped to count as a plasmon. The lowest zero that is sharp, or has little loss, is the plasmon at 18.35 eV.", "For light polarised along c, the ε₂ of the transitions between bands is already over 1 at 0.3 eV, the lowest energy that is looked at, so no onset is given. A clear window, in which it stays under 1 just above the plasmon, is looked for only where the plasmon lies under 5 eV.", "At 633 nm, depending on the polarisation, it reflects 55% across c and 48% along c, a contrast of 7 points.", "The absorption of a small sphere of it in water has no strong, clear peak between 0.5 and 5 eV, but rises to 47 μm² per μm³ by 5 eV. The sphere's plasmon needs ε₁ near −3.5 and a small ε₂.", "From 5.59 eV to 6.26 eV, ε₁ is negative for one polarisation and positive for another, and that is the widest of several such stretches. But to count as hyperbolic it has to be larger in size than ε₂ in both, and no such range is 0.05 eV wide. Within that stretch it comes nearest at 6.01 eV, where ε is 0.38 + 7.5i across c and −0.37 + 7.2i along c."]}, "run_times": {"this_property": ["r²SCAN single point with independent-particle optics (21 atoms, 300 k-points, 289 bands, k·p interpolation between the k-points): 2.1 min on 16 vCPUs (AMD EPYC)."]}}